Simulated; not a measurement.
{"material": "perovskite SrTiO₃ with 6 Ba for Sr and 6 Zr for Ti in 8 formula units, with its cations in a quasi-random order, stress-free", "wanted": "its permittivity, soft modes and gap, as a capacitor's dielectric", "series": ["perovskite SrTiO₃ with n times 1 Ba for Sr and 1 Zr for Ti, with its cations in a quasi-random order, stress-free: the share changes", "perovskite SrTiO₃ with 6 M for Sr and 6 Zr for Ti in 8 formula units, with its cations in a quasi-random order, stress-free: M changes", "perovskite SrTiO₃ with 6 Ba for Sr and 6 M for Ti in 8 formula units, with its cations in a quasi-random order, stress-free: M changes", "perovskite SrTiO₃ with 6 Ba for Sr in 8 formula units, made neutral, with its cations in a quasi-random order, stress-free: what makes it neutral changes", "perovskite ATiO₃ with 6 Ba for A and 6 Zr for Ti in 8 formula units, with its cations in a quasi-random order, stress-free: A changes"], "method": "Plane-wave PAW DFT in VASP 6.6.1 (a patched build, r10), at 0 K and without spin, in a neutral periodic cell, Sr₂Ba₆Ti₂Zr₆O₂₄. It has a cutoff of 600 eV, mostly the GW potentials, a correction for Pulay stress, and 8 k-points, moved a quarter of a step off Γ. Its cations' order is the one in that cell whose pair correlations are nearest to a random alloy's. The learned potential PET-MAD searched for distortions from 34 shaken starts, and PBEsol relaxed its lowest 2 minima and went on from the lowest. As the cell repeats, its remaining Sr and Ti atoms form endless rows of sites under 4 Å apart. Each functional relaxed the atoms and the lattice itself, and went on downhill wherever a vibration at Γ was unstable, alone or with a strain, whose stiffness was taken from the learned potential. So only distortions with this cell's period were tried. Force constants are by central differences: along all 117 directions in PBEsol, and along the soft and polar ones (23 in r²SCAN+rVV10 and 24 in the LDA) in the others, with PBEsol's between the rest. Optical permittivities and Born charges are by perturbation theory, which VASP doesn't have for meta-GGAs. So each permittivity that is labelled r²SCAN+rVV10 has that functional's structure and forces, but PBEsol's optical part and Born charges on that structure. For fields of 1 MV/cm, the atoms are relaxed at fixed strain under the field's forces on their zero-field Born charges, with the symmetry that the field leaves. Gaps are on a finer mesh through Γ. A hybrid's is for the r²SCAN+rVV10 structure, as PBEsol's gap there plus the hybrid's change from it on a coarse mesh. The dielectric-dependent hybrid is PBE0 with its share of exact exchange set to 1 over PBEsol's mean optical permittivity there.", "definitions": "Permittivities are relative and at fixed strain, for one domain with classical ions at 0 K, and have no part from moving walls, hopping defects or carriers. a, b and c are the conventional axes of the ideal perovskite structure, as this cell deforms them. Where it shears them, values along a, b and c are along the three perpendicular directions that lie nearest to them. A mean is a third of the trace. A numerical range is for every force constant being 0.1 eV/Å² stiffer or softer, and a permittivity is given as over a value where a direction that carries a dipole is too flat to resolve. The permittivity between two fields is the change in electric displacement over the change in field, each applied to the relaxed cell. An axis's soft mode is the lowest transverse vibration that gives at least a tenth of the ions' permittivity along it, or else the one that gives most. Where several give about a tenth, a slight change in the forces can change which that is. A negative frequency is an imaginary one. A polar distortion is one that allows a polarisation which the ions on their ideal sites wouldn't, and may be only a dopant's off-centring. Shifts are from the nearest ideal sites, less the anions' mean shift. Their polarisation has no part from the electrons, and includes that of the atoms that move around a dopant or vacancy, which isn't ferroelectricity. Space groups hold within 0.012 Å, and coordinations are Hoppe's effective ones. A cell's framework is the bonds of the cations on Ti's sites, up to 1.3 times each one's mean length. The cell counts as its phase while it keeps most of the ideal framework's bonds, gains few others, and keeps roughly its shape, so it may be tilted, distorted, or rebuilt around a dopant.", "known_errors": ["Against measurements, where the first method is judged by marks that were set beforehand. In these checks alone, a cell with any polar distortion counts as having a 1/ε of 0, since none of the measured crystals is ferroelectric.", "1/ε of zirconates, hafnates, scandates and like perovskites at room temperature, in r²SCAN+rVV10, PBEsol and the LDA: 22 values are off by a mean 10%, 13% and 11%, or with signs −2.5%, −8% and −2.3% (mark 20%). That passes.", "1/ε between undoped oxides or their axes, in r²SCAN+rVV10, PBEsol and the LDA: 20 changes are off by 23%, 24% and 26% of their mean size (mark 50%); the sign is right in 20, 20 and 20 of 20 (mark 80%). That passes. Scored again afterwards, with each polar cell's own permittivity: 20 changes are off by 24%, 26% and 26% of their mean size; the sign is right in 20, 19 and 20 of 20.", "1/ε with doping or alloying, in rutile, perovskites and MgO, where Al in rutile has only a sign, in r²SCAN+rVV10, PBEsol and the LDA: 7 changes are off by 132%, 122% and 136% of their mean size (mark 50%); the sign is right in 8, 5 and 7 of 10 (mark 80%). That misses. Scored again afterwards, with each polar cell's own permittivity: 7 changes are off by 62%, 72% and 63% of their mean size; the sign is right in 8, 6 and 7 of 10.", "The permittivity in a field has no check against measurements for such oxides.", "Undoped oxides' soft modes at room temperature, in r²SCAN+rVV10, PBEsol and the LDA: 11 values are off by a mean 17%, 27% and 15%, or with signs −14%, −27% and −9% (mark 15%). That misses.", "Undoped oxides' lattice constants at room temperature, in r²SCAN+rVV10, PBEsol and the LDA: 12 values are off by a mean 0.2%, 0.3% and 1.2%, or with signs −0.2%, −0.3% and −1.2% (mark 0.5%). That passes.", "Undoped oxides' optical permittivity, which for the first method is PBEsol's on its structure, in r²SCAN+rVV10, PBEsol and the LDA: 7 values are off by a mean 15%, 16% and 15%, or with signs 15%, 16% and 15% (mark 10%). That misses.", "Undoped oxides' gaps, mostly optical ones, in HSE06, the dielectric-dependent hybrid, r²SCAN+rVV10, PBEsol and the LDA: 18 values are off by a mean 8%, 6%, 29%, 42% and 40%, or with signs −2.6%, 3.0%, −29%, −42% and −40% (mark 10%); 11 changes are off by 38%, 20%, 38%, 48% and 43% of their mean size (mark 50%); the sign is right in 10, 11, 10, 9 and 10 of 11 (mark 80%). That passes.", "Undoped SrTiO₃ is slightly ferroelectric here in r²SCAN+rVV10 and PBEsol, but not in the LDA, so a change that undoes this can raise its permittivity. The real crystal isn't polar even when cold, because of its ions' quantum motion, which is left out here.", "A ferroelectric cell's permittivity is that of one frozen domain. So a dopant or strain that makes it more polar can lower it here, and yet raise it at room temperature, by bringing the Curie point nearer. No such permittivity has a check against measurements.", "A finer k-mesh moved a soft mode's force constant by up to 0.1 eV/Å² in rutile, anatase and SrTiO₃, which is about 3% of a permittivity of 100, and 30% of one of 1,000. Equivalent axes can differ by as much. Four cases were repeated whole on finer meshes, which moved their gaps by under 1%.", "In the first 63 repeats in Quantum ESPRESSO, with other potentials, PBEsol's 1/ε differed by a median 3%. Soft crystals differed more: KTaO₃'s permittivity was about 330 here and 2,500 there, and BaO's 109 and 75.", "A doped cell is one arrangement, and not an average over them. So the arrangement, and the cell's shape, can decide the sign of a change, and of a trend with the share.", "The learned potential slightly favours polar forms. Of the first 135 cells that were searched again from another seed, two ended lower, by 1 and 4 meV per formula unit. "], "doubts": ["Some of these results are doubtful; see the notes after them."], "static_permittivity_along_a_b_c": {"r²SCAN+rVV10": [77.6, 42.3, 77.6], "LDA": [67.5, 42.6, 67.5]}, "mean_static_permittivity": {"r²SCAN+rVV10": 65.8, "LDA": 59.2}, "principal_static_permittivities": {"r²SCAN+rVV10": [42.3, 72.2, 82.9], "LDA": [42.6, 61.6, 73.3]}, "optical_permittivity_along_a_b_c": {"LDA": [5.17, 5.0, 5.17]}, "its_share_of_the_ions'_permittivity": {"r²SCAN+rVV10": [0.11, 0.18, 0.11], "LDA": [0.14, 0.17, 0.14]}, "gap_eV": {"r²SCAN+rVV10": 3.25, "LDA": 2.82, "HSE06": 4.35, "dielectric-dependent hybrid": 4.6}, "dielectric-dependent_hybrid's_share_of_exact_exchange": 0.196, "space_group": {"r²SCAN+rVV10": "Cm, with a polar distortion", "PBEsol": "Cm, with a polar distortion", "LDA": "Cm, with a polar distortion"}, "a_b_c_A": {"r²SCAN+rVV10": [4.119, 4.146, 4.119], "LDA": [4.074, 4.089, 4.074]}, "angles_deg": {"r²SCAN+rVV10": [90.0, 90.1, 90.0], "LDA": [90.0, 90.1, 90.0]}, "volume_per_formula_unit_A3": {"r²SCAN+rVV10": 70.34, "LDA": 67.86}, "mean_polar_shift_of_Ti_along_a_b_c_A": {"r²SCAN+rVV10": [0.034, -0.164, -0.034], "LDA": [0.033, -0.149, -0.033]}, "polarisation_of_the_ions'_shifts_by_formal_charges_uC_per_cm2": {"r²SCAN+rVV10": 8.2, "LDA": 7.8}, "mean_angle_at_the_anions_that_join_octahedra_deg": {"r²SCAN+rVV10": 169.4, "LDA": 167.4}, "what_explains_them_in_r²SCAN+rVV10": {"by_element": {"Sr": {"mean_bond_A": 2.818, "shortest_bond_A": 2.63, "coordination": 10.6, "largest_shift_A": 0.14}, "Ba": {"mean_bond_A": 2.894, "shortest_bond_A": 2.694, "coordination": 11.1, "largest_shift_A": 0.11}, "Zr": {"mean_bond_A": 2.092, "shortest_bond_A": 2.05, "coordination": 6.0, "largest_shift_A": 0.04}, "Ti": {"mean_bond_A": 1.951, "shortest_bond_A": 1.818, "coordination": 5.1, "largest_shift_A": 0.18}, "O": {"largest_shift_A": 0.4}}, "framework's_bonds": {"ideal": 48, "lost": 0, "new": 0}, "valence_edge": {"over_the_mean_potential_at_the_oxygen_cores_eV": 121.8, "elements'_shares": {"O": 0.99}}, "conduction_edge": {"over_the_mean_potential_at_the_oxygen_cores_eV": 125.05, "elements'_shares": {"Ti": 0.62, "Zr": 0.29, "O": 0.06}}}, "changes": {"from": "perovskite SrTiO₃, stress-free", "1000 over the mean static permittivity": {"r²SCAN+rVV10": 13.7, "LDA": 15.4, "methods_agree_on_the_sign": "yes"}, "the permittivity between fields of ±1 MV/cm along the most polarisable axis": {"r²SCAN+rVV10": -165.3, "LDA": -128.2, "methods_agree_on_the_sign": "yes"}, "the gap, in eV": {"r²SCAN+rVV10": 0.87, "LDA": 0.84, "HSE06": 0.86, "dielectric-dependent hybrid": 1.18, "methods_agree_on_the_sign": "yes"}}, "r²SCAN+rVV10_structure": {"cell_A": [[8.238, 0.002, -0.004], [0.002, 8.291, -0.002], [-0.004, -0.002, 8.238]], "fractional_positions": {"Sr": "0.9902 0.9920 0.0098; 0.9949 0.4944 0.0051", "Ba": "0.9956 0.9977 0.4936; 0.9959 0.4977 0.4962; 0.5064 0.9977 0.0044; 0.5082 0.9979 0.4918; 0.5038 0.4977 0.0041; 0.5077 0.4972 0.4923", "Zr": "0.2487 0.2500 0.2478; 0.2480 0.2485 0.7520; 0.2493 0.7494 0.2482; 0.2482 0.7481 0.7518; 0.7522 0.2500 0.7513; 0.7518 0.7494 0.7507", "Ti": "0.7535 0.2334 0.2465; 0.7541 0.7325 0.2459", "O": "0.2450 0.2844 0.0012; 0.9904 0.2519 0.2455; 0.2456 0.0007 0.2185; 0.2469 0.2236 0.4990; 0.9988 0.2844 0.7550; 0.2158 0.9994 0.7842; 0.2444 0.7174 0.0015; 0.9903 0.7587 0.2456; 0.2442 0.5007 0.2746; 0.2470 0.7768 0.4991; 0.9985 0.7174 0.7556; 0.2766 0.4994 0.7234; 0.7545 0.2519 0.0096; 0.5090 0.2548 0.2483; 0.7515 0.0137 0.2485; 0.7517 0.2548 0.4910; 0.5010 0.2236 0.7531; 0.7815 0.0007 0.7544; 0.7544 0.7587 0.0097; 0.5092 0.7513 0.2483; 0.7574 0.5133 0.2426; 0.7517 0.7513 0.4908; 0.5009 0.7768 0.7530; 0.7254 0.5007 0.7558"}}, "notes_on_the_results": {"doubts": ["In r²SCAN+rVV10, PBEsol and the LDA the cell is polar, so its permittivity may be a frozen ferroelectric's, and far from that at room temperature."]}, "run_times": ["a search with the learned potential PET-MAD, 3 runs (20 to 40 atoms): 70 to 375 s each on 16 vCPUs (AMD EPYC, Intel Xeon).", "PBEsol relaxation in VASP, 3 runs (40 atoms): 283 to 696 s each on 32 vCPUs (AMD EPYC).", "PBEsol forces on displaced atoms in VASP, 8 runs (40 atoms): 1,519 to 2,785 s each on 32 vCPUs (AMD EPYC, Intel Xeon).", "r²SCAN+rVV10 relaxation in VASP (40 atoms): 2,047 s on 32 vCPUs (AMD EPYC).", "PBEsol permittivity and Born charges by perturbation theory in VASP, 2 runs (40 atoms): 2,085 to 4,114 s each on 32 vCPUs (Intel Xeon).", "r²SCAN+rVV10 forces on displaced atoms in VASP, 7 runs (40 atoms): 949 to 1,497 s each on 32 vCPUs (AMD EPYC, Intel Xeon).", "r²SCAN+rVV10 relaxation under constant forces in VASP, 3 runs (40 atoms): 683 to 1,820 s each on 32 vCPUs (AMD EPYC, Intel Xeon).", "r²SCAN+rVV10 levels on a fine mesh in VASP (40 atoms): 1,408 s on 32 vCPUs (AMD EPYC).", "PBEsol relaxation under constant forces in VASP, 2 runs (40 atoms): 339 to 585 s each on 32 vCPUs (AMD EPYC, Intel Xeon).", "PBEsol levels on a fine mesh in VASP, 2 runs (40 atoms): 576 to 651 s each on 32 vCPUs (AMD EPYC, Intel Xeon).", "LDA relaxation in VASP (40 atoms): 413 s on 32 vCPUs (AMD EPYC).", "LDA forces on displaced atoms in VASP, 4 runs (40 atoms): 279 to 1,077 s each on 32 vCPUs (AMD EPYC, Intel Xeon).", "LDA permittivity and Born charges by perturbation theory in VASP (40 atoms): 3,002 s on 32 vCPUs (AMD EPYC).", "LDA relaxation under constant forces in VASP, 2 runs (40 atoms): 280 to 356 s each on 32 vCPUs (AMD EPYC, Intel Xeon).", "LDA levels on a fine mesh in VASP (40 atoms): 442 s on 32 vCPUs (Intel Xeon).", "HSE06 single point in VASP, 3 runs (20 to 40 atoms): 317 to 983 s each on 32 vCPUs (AMD EPYC).", "dielectric-dependent hybrid single point in VASP (40 atoms): 952 s on 32 vCPUs (AMD EPYC).", "PBEsol relaxation in VASP, 6 runs (20 atoms): 125 to 1,376 s each on 16 vCPUs (AMD EPYC, Intel Xeon).", "PBEsol forces on displaced atoms in VASP, 3 runs (20 atoms): 1,087 to 1,289 s each on 16 vCPUs (AMD EPYC).", "r²SCAN+rVV10 relaxation in VASP, 4 runs (20 atoms): 293 to 1,271 s each on 16 vCPUs (AMD EPYC, Intel Xeon).", "PBEsol permittivity and Born charges by perturbation theory in VASP, 2 runs (20 atoms): 784 to 1,308 s each on 16 vCPUs (AMD EPYC).", "r²SCAN+rVV10 forces on displaced atoms in VASP, 5 runs (20 atoms): 593 to 1,099 s each on 16 vCPUs (AMD EPYC).", "LDA relaxation in VASP, 2 runs (20 atoms): 296 to 856 s each on 16 vCPUs (AMD EPYC).", "LDA forces on displaced atoms in VASP, 3 runs (20 atoms): 135 to 508 s each on 16 vCPUs (AMD EPYC).", "PBEsol levels on a fine mesh in VASP, 2 runs (20 atoms): 147 to 176 s each on 16 vCPUs (AMD EPYC, Intel Xeon)."]}